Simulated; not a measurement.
{"formula": "Ag2GeTeO6", "space_group": "P-31c", "property": "lattice thermal conductivity", "of": {"temperature_K": 600}, "method": {"name": "the phonons' Boltzmann equation with three-phonon, four-phonon and isotope scattering, and wave-like tunnelling between branches, on forces from r²SCAN", "program": "The DFT code, phono3py 4.13 and FourPhonon 1.3, with our own scripts for the force constants", "known_error": "In our test of r²SCAN near 300 K on 7 crystals with such strongly damped phonons, it was typically a factor of 1.4 from the measured value, and mostly too low."}, "notes": ["The crystal is taken as perfectly ordered, and any mixing of its elements on one kind of site, as in a solid solution, would usually lower the conductivity, and greatly if their masses differ widely.", "The conductivity is a mean over directions, for the perfect lattice as it is at 0 K, whether or not that survives to this temperature.", "The force constants were fitted to the forces in 70 randomly displaced supercells, with Born charges found by perturbation theory with r²SCAN.", "The strongest bonds set the cubic forces' share, which says little of a loosely held atom.", "The carriers' medians are weighted by the heat that each mode carries, and that of the free path needn't be the product of the other two. These medians follow whichever modes still carry the heat, so more scattering can raise them.", "The carriers' speed along a direction is only its part that way, and the figures that name no direction are of the mean.", "Branches are counted from the lowest at each wavevector.", "The phonons' mesh has 405 wavevectors, and a listed mode's share of the heat is that of all its equivalent wavevectors together. The modes nearest Γ also stand for the longer waves that the mesh misses, so their shares, and those of the lowest frequencies, depend on the mesh. The four-phonon rates are sampled at random, so the lifetime and share of a mode that is scattered mostly that way can be far off.", "Tunnelling between branches is in the conductivity, and is left out of the shares of the heat and of the medians.", "Wavevectors q are in the reciprocal axes of the conventional cell.", "The values leave out spin–orbit coupling.", "The remaining notes are on the crystal's structure and ground state.", "r²SCAN puts Cu's and Ag's filled d levels too high, so such a compound's gap is typically 0.8 to 1.5 eV too narrow, and can close."], "caution": "Some of these results are doubtful; see the notes after them.", "values": {"conductivity_W_per_m_K": 1.3, "conductivity_by_axis_W_per_m_K": {"a": 1.7, "b": 1.7, "c": 0.68}, "isotopically_pure_conductivity_W_per_m_K": 1.3, "conductivity_in_100_nm_grains_W_per_m_K": 1.3, "conductivity_by_axis_within_one_100_nm_grain_W_per_m_K": {"a": 1.6, "b": 1.6, "c": 0.64}, "frequency_below_which_heat_is_carried_in_100_nm_grains_cm-1": {"50%": 190, "90%": 361}, "percent_of_heat_by_the_lowest_three_branches_in_100_nm_grains": 18, "lattice_thermal_diffusivity_mm2_per_s": 0.45, "isochoric_heat_capacity_MJ_per_m3_K": 2.99, "heat_carriers": {"median_free_path_nm": 1.5, "median_speed_km_per_s": 2.4, "median_lifetime_ps": 0.62, "percent_of_heat_capacity_that_carries_half_the_heat": 5.5}, "heat_carriers_along_the_best_direction": {"median_speed_km_per_s": 1.8, "median_lifetime_ps": 0.61, "percent_of_heat_capacity_that_carries_half_the_heat": 3.8}, "heat_carriers_along_the_worst_direction": {"median_speed_km_per_s": 2.6, "median_lifetime_ps": 1.5, "percent_of_heat_capacity_that_carries_half_the_heat": 0.19}, "frequency_below_which_heat_is_carried_cm-1": {"50%": 187, "90%": 358}, "percent_of_heat_by_frequency_cm-1": {"0 to 100": 34, "100 to 200": 19, "200 to 300": 20, "300 to 400": 18, "400 to 500": 2, "500 to 600": 4, "over 600": 3}, "percent_of_heat_by_branch": {"1": 7, "2": 8, "3": 4, "4": 6, "5": 6, "6": 1, "7 to 60": 69}, "modes_that_carry_the_most_heat": [{"branch": 2, "at": "q = (1/9, 0, 1/5)", "equivalent_wavevectors": 12, "frequency_cm-1": 24, "speed_km_per_s": 3.2, "lifetime_ps": 3.6, "percent_of_heat": 3.3}, {"branch": 4, "at": "q = (1/9, 0, 0)", "equivalent_wavevectors": 6, "frequency_cm-1": 45, "speed_km_per_s": 4.4, "lifetime_ps": 2.4, "percent_of_heat": 2.7}, {"branch": 5, "at": "q = (0, 0, 1/5)", "equivalent_wavevectors": 2, "frequency_cm-1": 28, "speed_km_per_s": 4.6, "lifetime_ps": 9.3, "percent_of_heat": 2.5}, {"branch": 5, "at": "q = (1/9, 0, 1/5)", "equivalent_wavevectors": 12, "frequency_cm-1": 49, "speed_km_per_s": 3.9, "lifetime_ps": 1.2, "percent_of_heat": 1.7}, {"branch": 2, "at": "q = (1/9, 0, 0)", "equivalent_wavevectors": 6, "frequency_cm-1": 22, "speed_km_per_s": 2.4, "lifetime_ps": 4.4, "percent_of_heat": 1.4}, {"branch": 4, "at": "q = (1/9, 0, 1/5)", "equivalent_wavevectors": 12, "frequency_cm-1": 46, "speed_km_per_s": 4.0, "lifetime_ps": 1.3, "percent_of_heat": 1.4}, {"branch": 1, "at": "q = (1/9, 0, 1/5)", "equivalent_wavevectors": 12, "frequency_cm-1": 22, "speed_km_per_s": 2.4, "lifetime_ps": 2.6, "percent_of_heat": 1.4}, {"branch": 4, "at": "q = (1/9, 0, 2/5)", "equivalent_wavevectors": 12, "frequency_cm-1": 44, "speed_km_per_s": 3.3, "lifetime_ps": 1.5, "percent_of_heat": 1.0}], "heat_capacity_weighted_anharmonic_linewidth_percent_of_frequency": 7.0, "cubic_forces_at_classical_thermal_displacements_percent_of_harmonic": 20, "four_phonon_percent_of_heat_carrying_phonons_scattering": 18, "tunnelling_percent_of_conductivity": 35}, "structure": {"cell": {"a": 5.117, "c": 11.317}, "sites": [["Ag", "4f", "1/3", "2/3", 0.535], ["Ge", "2c", "1/3", "2/3", 0.25], ["Te", "2a", 0, 0, 0.25], ["O", "12i", 0.0539, 0.3393, 0.1545]], "relaxed_in": "r²SCAN", "starting_structure": "a guess, made by putting other elements into another crystal's structure, and relaxing or resizing it with learned potentials"}, "ground_state": {"method": "r²SCAN", "program": "dft", "energy_above_hull_meV_per_atom": 0, "magnetic_order": "none"}, "notes_on_the_results": {"notes": ["The conductivity would be 17% higher without four-phonon scattering, and 1% lower in the relaxation-time approximation.", "Our own correction for the longest sound waves, which phono3py's mesh samples poorly, gives 3% of the conductivity.", "The grains' walls are taken to scatter every phonon. The conductivity in grains includes 0.47 W/(m K) of tunnelling, which was calculated again with the walls' scattering added to the modes' widths. The values by axis within one grain include tunnelling.", "Tunnelling isn't calculated again for the mean values without four-phonon scattering and with one isotope of each element, but is held at 0.47 W/(m K).", "By the fitted force constants, the lowest optical mode at Γ is 15 cm⁻¹, moving the atoms mostly perpendicular to c, with 31% of its kinetic energy on Te, 25% on O, 24% on Ag and 20% on Ge; and the lowest mode of the waves that double the cell, at A, is 8 cm⁻¹, moving the atoms mostly perpendicular to c, with 35% of its kinetic energy on Ag, 27% on Te, 21% on O and 17% on Ge. Under 40 cm⁻¹ the fit can be off by tens of cm⁻¹, and can hide a weak instability. A mode can be low because its atoms are heavy, so these shares needn't show which atom is held most loosely.", "At 600 K its phonons are strongly damped. Heat then also shifts their frequencies, which is left out, and can change the value by a third or more.", "In its harmonic spectrum, by frozen waves, a mode at Γ or on the zone's boundary is too soft, beside the calculation's noise, to be sure of its frequency or that it's real."]}, "run_times": {"this_property": ["Drawing of randomly displaced supercells: 2 s on 4 vCPUs (AMD EPYC).", "r²SCAN single point, 74 runs: from 8 s (60 atoms, 2×2×2 k-mesh) to 42 s (100 atoms, 2×2×2 k-mesh) on 16 vCPUs, summing to 25 min.", "r²SCAN DFPT permittivity and Born charges with their ground state (20 atoms, 256 k-points, 500-point k-mesh for the density and further k-points of its own for the field's response): 2.8 min on 16 vCPUs (AMD EPYC).", "phono3py and FourPhonon, phonon Boltzmann transport with three-phonon scattering and randomly sampled four-phonon processes, after a fit of force constants to given forces (20 atoms, 405 three-phonon q-points): 5.2 min on 16 vCPUs (Intel Xeon).", "Together these used 8.8 vCPU-hours."]}}